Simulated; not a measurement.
{"formula": "HfGeO4", "space_group": "I4_1/a", "property": "point defect", "of": {"defect": "Nb on Hf's site"}, "method": {"name": "HSE06 supercell at one k-point, with the atoms relaxed from where r²SCAN left them after a search in PBEsol, and corrected for its size, with r²SCAN's changes of energy in a larger supercell of 192 atoms", "program": "VASP 6.6.1, with our DFT code for the band gap and the permittivities, and pydefect 0.10.1 for the correction", "known_error": "Twenty donors' levels were 0.13 eV from measured ones on average, but the eight deeper than 0.1 eV were 0.3 off and the worst 1.2; those tests had no larger supercell and no relaxation in the hybrid."}, "notes": ["Charges from +1 to −1 were calculated, in a supercell of 96 atoms whose images lie 9.7 Å apart. There, at one mean-value k-point, away from Γ, VASP relaxed 13 defect structures with PBEsol, and then, with r²SCAN, the best at each charge that the defect held. A relaxation stops, often at its first step in the second functional, once it is predicted to gain under 4 meV more in the first or 8 meV in the second, and that gain is counted. One that runs out of steps may have up to 50 meV left. The size correction (after Kumagai and Oba) uses a static permittivity of 13.9 to 17.3 by axis.", "Where Nb has a partly filled d or f shell, its levels are less sure, since its starting structures and spins come from semilocal functionals, and a hybrid too can misplace such a shell.", "Each charge's spin was chosen at a k-point that splits degenerate levels, and in PBEsol unless another came close there, so a higher one may be the true one. Only the nearest neighbours are listed, so longer bonds may be left out.", "The remaining notes are on the crystal's structure and ground state.", "The gap in r²SCAN is typically 20 to 30% too narrow, by our tests."], "caution": "Some of these results are doubtful; see the notes after them.", "values": {"host_band_gap_eV": 6.24, "stable_charges": [1, 0, -1], "transition_levels": [{"charges": "+1/0", "above_valence_band_eV": 3.35, "below_conduction_band_eV": 2.9}, {"charges": "0/-1", "above_valence_band_eV": 4.98, "below_conduction_band_eV": 1.26}], "capture_of_a_carrier": {"charge_before": 0, "captures": "hole", "zero_phonon_line_eV": 3.35, "relaxation_energy_eV": 0.87, "mean_phonon_energy_meV": 73, "huang_rhys_factor": 11.9, "classical_barrier_to_nonradiative_capture_eV": 1.75, "emission_peak_if_radiative_eV": 2.47, "emission_width_at_300_K_eV": 0.63}}, "structure": {"origin_choice": 2, "cell": {"a": 4.854, "c": 10.52}, "sites": [["Hf", "4a", 0, 0.25, 0.125], ["Ge", "4b", 0, 0.25, 0.625], ["O", "16f", 0.1725, 0.0183, 0.2933]], "relaxed_in": "r²SCAN", "starting_structure": "a measured one from the Crystallography Open Database"}, "ground_state": {"method": "r²SCAN", "program": "our DFT code", "energy_above_hull_meV_per_atom": 0, "magnetic_order": "none"}, "notes_on_the_results": {"notes": ["VASP then relaxed the perfect cell and three of the defect's structures in HSE06, on the same lattice. The perfect cell's atoms hardly moved. The valence-band top is the perfect cell's highest level, moved by r²SCAN's step from its k-point to the true top. The gap of 6.24 eV is HSE06's by our DFT code on r²SCAN's structure, plus the 0.03 eV by which relaxing widened it at the cell's k-point. These values leave out spin–orbit coupling, which hardly changes the ground state's gap.", "With r²SCAN, VASP also relaxed the states that are stable or nearly so in a larger supercell, of 192 atoms whose images lie 13.7 Å apart, and corrected them likewise. That changed their energies by 0.00 eV at +1, 0.00 eV at 0 and −0.01 eV at −1. HSE06 wasn't run in that cell, and its energies at those charges are given the same changes.", "As the Fermi level rises through the gap, the defect's charge goes from +1 to 0, then −1. (+1/0) lies 3.35 eV above the valence-band top and 2.90 eV below the conduction-band bottom. (0/−1) lies 4.98 eV above the valence-band top and 1.26 eV below the conduction-band bottom.", "Counting from the valence-band top, the study from r²SCAN's energies, in HSE06's gap of 6.21 eV on r²SCAN's structure, has (+1/0) at 3.55 eV; (0/−1) at 5.03 eV.", "At a charge of +1, it has 8 O at 2.04 to 2.22 Å, where Hf had 8 O at 2.13 to 2.26 Å. At a charge of 0, with one unpaired electron and 91% of the atoms' spin on one Nb, it has 8 O at 2.14 to 2.22 Å, where Hf had 8 O at 2.13 to 2.26 Å. At a charge of −1, with two unpaired electrons and 94% of the atoms' spin on one Nb, it has 8 O at 2.20 to 2.32 Å, where Hf had 8 O at 2.13 to 2.26 Å.", "The defect's own relaxation in HSE06 gained 0.01 eV at +1, 0.01 eV at 0 and 0.02 eV at −1.", "At a charge of 0 the defect can capture a hole from the valence-band top, which frees 3.35 eV. The atoms then move, by 1.5 amu^½ Å in mass-weighted distance, and give 0.87 eV to phonons, so the emission peaks at 2.47 eV. Of that relaxation, 0.33 eV is the correction for the cell's size, mostly for the ions' polarisation beyond it. The motion and its forces are only those within the cell. By the forces that set off that motion, the phonons' mean energy is 73 meV, and so the Huang–Rhys factor is 12. That makes the band 0.60 eV wide at half its height in the cold, and 0.63 eV at 300 K. The two states' parabolas cross 1.8 eV up, which is the classical barrier to capture without light. Any error in HSE06's gap passes into these energies. Stiff modes rule the phonons' mean energy, so the Huang–Rhys factor is a lower bound. This isn't the light of a transition within Nb's own d or f shells, which wasn't calculated. In our one test, HSE06 put the emission of C in GaN 0.6 eV too low.", "HSE06 often makes so wide a gap too narrow, by a few tenths of an eV or, in the widest, by over 2 eV, so levels may lie further from one edge or both than is given, and one just inside the true gap may be missed."]}, "run_times": {"this_property": ["Our DFT code, r²SCAN single point (12 atoms, 75 k-points): 5 s on 4 vCPUs (Intel Xeon 6975P-C).", "Our DFT code, HSE06 single point with band energies (12 atoms, 4×4×4 k-mesh, bands at 2 k-points): 31 s on 16 vCPUs (AMD EPYC).", "Our DFT code, r²SCAN single point with band energies (12 atoms, 147 k-points, bands at 4 k-points): 5 s on 4 vCPUs (Intel Xeon 6975P-C).", "Our DFT code, r²SCAN DFPT Γ-point phonons, permittivity and Born charges with their ground state (12 atoms, 75 k-points, further k-points of its own for the field's response): 48 s on 4 vCPUs (Intel Xeon 6975P-C).", "pydefect, finite-size charge corrections, 19 runs: 2 to 4 s each on 4 vCPUs, summing to 40 s.", "Its runs, timed or not, include those on the perfect crystal, and the semilocal search for the defect's structures."]}}